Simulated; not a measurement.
{"material": "LaPt₅ on ZnO(0001)", "family": "contacts to zinc oxide and gallium oxide", "design": {"semiconductor": "ZnO", "face": "(0001)", "contact": "LaPt5"}, "name": "LaPt₅ on ZnO(0001)", "semiconductor": "ZnO", "semiconductor_face": "(0001)", "contact": "LaPt5", "contact_structure": "relaxed from COD 1523073", "contact_space_group": "P6/mmm", "spin": "none, so any magnetic order is left out", "terminating_element": null, "segregated_element": null, "method": "Periodic cells of alternating semiconductor and contact, each with two interfaces and its own orientation of the contact, which takes the strain. The learned potential PET-MAD chose each cell's endings and arrangement. Our DFT code then relaxed all but the semiconductor's middle in r²SCAN (PAW, 480 eV). A barrier joins r²SCAN's Fermi level to the bulk's HSE06 band edges through the electrostatic potential in that middle, with spin–orbit coupling in the valence edge. It is the named face's, and the interface energy is the mean of that face's and the opposite one's. The interface energy is against the bulk semiconductor and the strained contact, whose strain energy is the learned potential's, at the chemical potentials given, which are in the middle of any range that is left free, and against the pure element for any added atoms. That with no reservoir has each cell at the potentials that favour it least, of those that the two crystals allow. A relaxation has settled once its forces are under 0.12 eV/Å and the next step promises under 0.03 eV, or once they are under 0.35 eV/Å and two steps have gained under 0.03 eV.", "check_against_measurements": {"summary": "This method failed its comparison with measurements on such contacts. Against published electron barriers of 28 contacts on ZnO and β-Ga₂O₃, it was 0.57 eV off (root mean square), and 0.28 eV too low on average. The difference between two contacts was 0.75 eV off, which is worse than the 0.25 eV of predicting none, as it makes barriers vary with the metal far more than measured ones do. Compounds and interface energies are unchecked. That comparison came before the search was made to favour stoichiometric faces, and a rerun of most of its cases was still worse than predicting none. The calculated gaps of ZnO and β-Ga₂O₃ are only 2.50 and 4.19 eV, against a measured 3.35 (as quoted in Allen's thesis, University of Canterbury, 2008) and 4.88 (as quoted by Mock et al., Physical Review B 96, 245205, 2017), so hole barriers are probably too low. So these values are this method's, and aren't known to be a real contact's.", "properties": {}}, "notes": ["with one cell, the barrier is that of the arrangement found, and another search could give a different one", "on this polar face the barrier is rough, as the potential's slope in the semiconductor's middle is followed in a straight line to the face", "every interface is clean and at 0 K; the search lets the outer 3 to 4 Å of each crystal mix, which for a reactive metal can take up most or all of the contact, as that may be only 11 Å thick", "the search is short and can miss the lowest arrangement, and the barriers have no image lowering or band bending", "the k-mesh is shifted to leave out the zone's centre, so states at a band's very edge aren't sampled; a negative barrier means that the Fermi level lies in the band, and its size is rough", "VASP supplied the band edges' small steps from the k-mesh to the true extrema, and the spin–orbit shift", "in choosing the cells, any more or less O than a stoichiometric face has was priced at whichever end of the semiconductor's range of chemical potentials favours it least", "the search could add or remove outer atoms, so the element that meets the contact needn't be the one that usually ends this face"], "caution": "Some of these results are doubtful; see the notes after them.", "electron_barrier_eV": -0.71, "hole_barrier_eV": 3.21, "hse06_band_gap_eV": 2.5, "interface_energy_J_per_m2": 0.44, "interface_energy_with_no_reservoir_J_per_m2": 1.18, "values_are": "means over the cells", "cells_without_a_result": 0, "barrier_standard_error_eV": 0.27, "barrier_standard_error_is": "from the 0.27 eV by which such a contact's cells usually scatter", "chemical_potentials_against_the_elements_eV": {"Zn": -1.64, "O": -1.64, "La": -2.51, "Pt": -0.5}, "cells": [{"contact_face": "(0001)", "contact_strains_percent": [3.4, 3.4], "area_angstrom2": 27.3, "formula": "La4O26Pt15Zn26", "electron_barrier_eV": -0.71, "hole_barrier_eV": 3.21, "interface_energy_J_per_m2": 0.44, "rough_electron_barrier_at_the_opposite_face_eV": 0.25, "k_mesh": [6, 6, 1], "largest_force_eV_per_angstrom": 0.03, "relaxation_settled": true, "thickest_mixed_layer_angstrom": 0.0, "contact_atoms": 19, "contact_atoms_over_3.6_angstrom_from_the_semiconductors": 12, "structure_from_the_learned_potential": {"lattice_angstrom": [[0.0, 5.61, 0.0], [-4.858, -2.805, 0.0], [1.609, -0.878, 36.82]], "species": ["Pt", "Pt", "Pt", "La", "Pt", "Pt", "O", "O", "O", "Zn", "Zn", "Zn", "O", "O", "O", "Zn", "Zn", "Zn", "O", "O", "O", "Zn", "Zn", "Zn", "O", "O", "O", "Zn", "Zn", "Zn", "O", "O", "O", "Zn", "Zn", "Zn", "O", "O", "O", "Zn", "Zn", "Zn", "O", "O", "O", "Zn", "Zn", "Zn", "O", "O", "Zn", "Zn", "Zn", "O", "O", "O", "La", "Zn", "Zn", "Pt", "Pt", "Pt", "La", "Pt", "Pt", "Pt", "Pt", "Pt", "La", "Pt", "Pt"], "cartesian_positions_angstrom": [[-2.422, 1.399, -14.956], [-4.852, -0.01, -14.992], [-2.424, 4.204, -14.958], [-4.856, 2.806, -13.118], [-3.304, -0.002, -12.791], [-1.548, 2.814, -12.791], [-4.856, 2.804, -10.786], [-3.235, 0.001, -10.697], [-1.62, 2.806, -10.697], [-4.856, -0.951, -10.12], [-1.605, 4.682, -10.116], [-3.249, 1.876, -10.117], [-1.616, 4.677, -8.153], [-4.857, -0.936, -8.156], [-3.239, 1.872, -8.153], [-3.239, 0.0, -7.51], [-1.618, 2.805, -7.509], [-4.858, 2.806, -7.501], [-3.239, 0.001, -5.541], [-0.0, 0.002, -5.536], [-1.619, 2.806, -5.541], [-0.0, 1.872, -4.902], [-1.621, 4.675, -4.902], [-3.238, 1.87, -4.902], [0.0, 1.87, -2.929], [-1.619, 4.675, -2.929], [-3.239, 1.87, -2.929], [-3.239, 0.0, -2.296], [0.0, 0.0, -2.296], [-1.619, 2.805, -2.296], [-3.239, 0.0, -0.316], [0.0, 0.0, -0.316], [-1.619, 2.805, -0.316], [0.0, 1.87, 0.316], [-1.619, 4.675, 0.316], [-3.239, 1.87, 0.316], [0.0, 1.87, 2.296], [-1.619, 4.675, 2.296], [-3.239, 1.87, 2.296], [-3.239, 0.0, 2.929], [0.0, 0.0, 2.929], [-1.619, 2.805, 2.929], [-3.241, 0.006, 4.965], [0.001, -0.001, 4.923], [-1.623, 2.804, 4.923], [-0.024, 1.857, 5.5], [-1.599, 4.662, 5.5], [-3.241, 1.898, 5.521], [-0.018, 1.861, 7.518], [-1.606, -0.943, 7.517], [-3.242, -0.003, 7.764], [-0.016, 0.006, 8.21], [-1.61, 2.812, 8.209], [-3.241, 1.892, 7.551], [-0.076, 0.051, 10.138], [-1.558, 2.857, 10.137], [-3.248, 2.068, 11.624], [-1.516, -0.93, 11.101], [-0.12, 1.875, 11.103], [-3.243, -0.821, 12.982], [-0.758, 3.404, 13.279], [-0.869, 0.599, 13.282], [-3.245, 1.93, 15.576], [-4.727, -0.881, 15.369], [-1.759, -0.881, 15.37], [-0.821, 3.327, 17.516], [-0.804, 0.523, 17.514], [-3.242, -0.863, 17.586], [-3.248, 1.934, 19.644], [-4.901, -0.879, 19.702], [-1.584, -0.873, 19.702]]}, "structure_relaxed_in_r2scan": {"lattice_angstrom": [[0.0, 5.61, 0.0], [-4.858, -2.805, 0.0], [1.616, -0.848, 36.783]], "species": ["Pt", "Pt", "Pt", "La", "Pt", "Pt", "O", "O", "O", "Zn", "Zn", "Zn", "O", "O", "O", "Zn", "Zn", "Zn", "O", "O", "O", "Zn", "Zn", "Zn", "O", "O", "O", "Zn", "Zn", "Zn", "O", "O", "O", "Zn", "Zn", "Zn", "O", "O", "O", "Zn", "Zn", "Zn", "O", "O", "O", "Zn", "Zn", "Zn", "O", "O", "Zn", "Zn", "Zn", "O", "O", "O", "La", "Zn", "Zn", "Pt", "Pt", "Pt", "La", "Pt", "Pt", "Pt", "Pt", "Pt", "La", "Pt", "Pt"], "cartesian_positions_angstrom": [[-2.429, 1.403, -14.97], [-4.86, 0.004, -14.99], [-2.431, 4.208, -14.967], [-4.859, 2.806, -13.119], [-3.275, 0.012, -12.798], [-1.584, 2.793, -12.797], [-4.86, 2.803, -10.782], [-3.238, -0.001, -10.683], [-1.623, 2.804, -10.683], [-4.86, -0.947, -10.122], [-1.611, 4.678, -10.12], [-3.25, 1.874, -10.119], [-1.616, 4.676, -8.144], [-4.86, -0.941, -8.145], [-3.245, 1.872, -8.143], [-3.24, -0.001, -7.515], [-1.62, 2.804, -7.515], [-4.86, 2.804, -7.5], [-3.24, -0.001, -5.539], [-0.001, -0.0, -5.528], [-1.62, 2.804, -5.539], [-0.001, 1.872, -4.905], [-1.622, 4.673, -4.905], [-3.238, 1.868, -4.906], [0.0, 1.87, -2.929], [-1.619, 4.675, -2.929], [-3.239, 1.87, -2.929], [-3.239, 0.0, -2.296], [0.0, 0.0, -2.296], [-1.619, 2.805, -2.296], [-3.239, 0.0, -0.316], [0.0, 0.0, -0.316], [-1.619, 2.805, -0.316], [0.0, 1.87, 0.316], [-1.619, 4.675, 0.316], [-3.239, 1.87, 0.316], [0.0, 1.87, 2.296], [-1.619, 4.675, 2.296], [-3.239, 1.87, 2.296], [-3.239, 0.0, 2.929], [0.0, 0.0, 2.929], [-1.619, 2.805, 2.929], [-3.241, -0.003, 4.947], [0.001, -0.008, 4.912], [-1.625, 2.796, 4.912], [-0.022, 1.852, 5.516], [-1.602, 4.657, 5.515], [-3.241, 1.886, 5.534], [-0.014, 1.848, 7.521], [-1.608, -0.958, 7.52], [-3.24, -0.021, 7.854], [-0.011, -0.009, 8.214], [-1.612, 2.796, 8.216], [-3.24, 1.869, 7.55], [-0.076, 0.032, 10.14], [-1.554, 2.838, 10.143], [-3.246, 2.09, 11.622], [-1.54, -0.913, 11.099], [-0.096, 1.887, 11.099], [-3.247, -0.754, 12.983], [-0.783, 3.422, 13.278], [-0.851, 0.618, 13.278], [-3.245, 1.95, 15.615], [-4.699, -0.861, 15.359], [-1.787, -0.842, 15.357], [-0.808, 3.365, 17.488], [-0.818, 0.56, 17.496], [-3.241, -0.843, 17.589], [-3.244, 1.956, 19.67], [-4.899, -0.841, 19.665], [-1.588, -0.851, 19.665]]}}], "notes_on_the_results": {"notes": ["at electron barriers under 0.37 eV the Fermi level is inside r²SCAN's own conduction band, whose electrons may hold the barrier up", "the search could add or remove atoms at the chemical potentials given, as if from a reservoir, and the interface energy includes what that gained; had the two crystals been their only source, with pure elements left over, the same cells would give 1.18 J/m², or less if those elements reacted in turn"]}, "run_times": ["structure search with the learned potential PET-MAD (71 atoms): 230 s on 16 vCPUs (Intel Xeon).", "r²SCAN relaxation in our DFT code (71 atoms): 227 s on 16 vCPUs (Intel Xeon).", "r²SCAN single point in our DFT code (71 atoms): 251 s on 16 vCPUs (Intel Xeon)."]}